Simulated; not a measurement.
{"formula": "NiV2O6", "space_group": "C2/m", "property": "relaxed structure and formation energy", "method": {"name": "r²SCAN+U (U = 2.4 eV on Ni and 1 eV on V)", "program": "dft", "known_error": "On oxides and halides with a U in our tests, it missed measured formation enthalpies by 0.03 eV per atom and volumes by 1% on average. Its competing phases and elements may have used any of our builds. Put on one zero, their energies agreed within 0.13 meV per atom in nine of ten, but about one magnetic run in fifty ended in another state."}, "notes": ["DFT took every step of the relaxation. No distortion of lower symmetry was looked for, except any that an order of spins or orbitals brings, so the crystal may be unstable against one.", "The hull is built from a list of measured and predicted phases of these elements, in the same method. Most of those were relaxed by a learned potential and then loosely by DFT, which in a few left the potential's cell as it was.", "The energies of the metals with a U, and of O₂, F₂ and Cl₂, each have a shift that is fitted to measured formation enthalpies.", "A label such as O1 counts that element's sites, in the structure's order.", "The formation energy is relative to Ni's fitted energy, V's fitted energy and O₂'s fitted energy.", "Its gap is called direct or indirect in the zone of the magnetic cell, which is twice as large as the crystal's primitive cell and folds its bands.", "In our tests on oxides of divalent Mn or Ni, the gap in r²SCAN with a U was mostly too narrow, by up to 1.8 eV.", "r²SCAN+U can choose the wrong magnetic order, or give one to a crystal that really has none."], "caution": "Some of these results are doubtful; see the notes after them.", "structure": {"cell": {"a": 9.295, "b": 3.416, "c": 6.719, "beta": 111.31}, "sites": [["Ni", "2a", 0, 0, 0], ["V", "4i", 0.1959, 0, 0.663], ["O", "4i", 0.0415, 0, 0.7319], ["O", "4i", 0.31, 0, 0.437], ["O", "4i", 0.351, 0, 0.8896]], "relaxed_in": "r²SCAN+U (U = 2.4 eV on Ni and 1 eV on V)", "before_relaxation": {"source": "a calculated one from the Open Quantum Materials Database", "space_group": "C2/m", "cell": {"a": 9.191, "b": 3.519, "c": 6.53, "beta": 114.17}, "sites": [["Ni", "2a", 0, 0, 0], ["V", "4i", 0.1847, 0, 0.6455], ["O", "4i", 0.0242, 0, 0.7141], ["O", "4i", 0.3103, 0, 0.4356], ["O", "4i", 0.3476, 0, 0.8949]]}}, "values": {"formation_energy_eV_per_atom": -2.096, "energy_above_hull_meV_per_atom": 11, "band_gap_eV": 2.63, "gap_is_direct": false, "least_direct_gap_eV": 2.67, "density_g_per_cm3": 4.29, "volume_Å3_per_atom": 11.04, "magnetic_order": "antiferromagnetic", "kind_of_order_is_decided_in_this_method": false, "net_moment_μB_per_formula_unit": 0.0, "dimensions_of_bonding": 3, "is_polar": false, "nearest_neighbours_Å": {"V–O": 1.66, "Ni–O": 1.97}, "neighbours": {"Ni": "6 O (2 at 1.97 and 4 at 2.15 Å) [NiO₆ octahedron, angles 75 to 105°]", "V": "5 O (4 at 1.66 to 1.83 and 1 at 2.15 Å) [distorted VO₅ square pyramid; 1 more O at 2.77 Å]", "O1": "1 V at 1.66 Å and 1 Ni at 1.97 Å (V–O–Ni 137°)", "O2": "3 V (2 at 1.83 and 1 at 2.15 Å, the nearest two 138° apart)", "O3": "1 V at 1.67 Å and 2 Ni at 2.15 Å"}, "shortest_distances_of_other_pairs_Å": {"V–V": 3.21, "Ni–V": 3.37, "Ni–Ni": 3.42}, "lowest_mixture_of_other_formulas": [{"formula": "Ni2V2O7", "space_group": "P2_1/c", "share_of_atoms": 0.611, "formation_energy_eV_per_atom": -1.987, "structure_is_from": "the Materials Project"}, {"formula": "V2O5", "space_group": "P4/n", "share_of_atoms": 0.389, "formation_energy_eV_per_atom": -2.296, "structure_is_from": "our own calculations"}], "energy_above_that_mixture_meV_per_atom": 11}, "measured": ["Measured on V2NiO6 (P-1): volume 10.88 Å³/atom (diffraction)."], "notes_on_the_results": {"notes": ["Through its 6 O, Ni shares edges with 2 Ni, and corners with 6 V. Through its 5 O, V shares edges with 2 V, and corners with 3 Ni and 2 V (V–O–V 138°).", "Started from a learned potential's guess instead, DFT relaxes the crystal into another form, which isn't clearly lower.", "Another structure of this formula, a measured one (COD 2002496) in space group P-1, lies 11 meV per atom below the crystal. That structure has a formation energy of −2.107 eV per atom and 10.9 Å³ per atom, and is listed with 27 atoms in its primitive cell. On its own mesh of k-points, that structure's gap is 2.2 eV in r²SCAN+U (a full calculation may find another magnetic order, and a gap that differs by about 1 eV).", "The V₂O₅ in the mixture lies 11 meV per atom below a measured form, which is in space group Pmmn (COD 2020756).", "The relaxed crystal is itself among the listed phases, one built by analogy with a form of CoV₂O₆.", "The magnetic order is undecided, since the lowest states are too close to rank with confidence.", "The gap depends on the order: in r²SCAN+U and on the same k-points, another state, with a net moment of 2.0 μB per formula unit, has a gap that is 0.14 eV narrower.", "Occupations of the d shells' natural orbitals, out of 1 for each spin, with U = 2.4 eV on Ni and 1 eV on V: Ni, majority 1.00 × 2, 0.99 × 2, 0.98 and minority 0.99 × 3, 0.15, 0.10; V, majority 0.38, 0.36, 0.31 × 2, 0.28 and minority 0.37, 0.35, 0.30, 0.29, 0.25."]}, "run_times": {"relaxation_and_ground_state": ["The learned potential PET-OMat, first guess at the structure, which DFT may not use (9 atoms): 15 s on 4 vCPUs (Intel Xeon).", "r²SCAN+U single point, 24 runs: from 5 s (9 atoms, 96 k-points, light settings) to 23 s (18 atoms, 60 k-points, spin-polarised, light settings) on 4 vCPUs (AMD EPYC), summing to 5.1 min.", "r²SCAN+U single point, 13 runs (spin-polarised): from 8 s (18 atoms, 64 k-points, light settings) to 21 s (36 atoms, 36 k-points, light settings) on 16 vCPUs (AMD EPYC), summing to 3.2 min.", "r²SCAN+U relaxation, 8 runs: from 6 s (9 atoms, 240 k-points, 2 steps) to 22 s (18 atoms, 192 k-points, spin-polarised, 2 steps) on 16 vCPUs (AMD EPYC), summing to 1.7 min.", "r²SCAN+U relaxation, 3 runs (9 atoms): from 19 s (72 k-points, spin-polarised, 7 steps) to 33 s (96 k-points, 22 steps) on 4 vCPUs (AMD EPYC), summing to 74 s.", "r²SCAN+U single point with band energies, 3 runs (18 atoms, 225 k-points, spin-polarised): from 13 s (bands at 37 k-points) to 23 s (bands at 104 k-points) on 16 vCPUs (AMD EPYC), summing to 49 s.", "Together these used 2.0 vCPU-hours."]}}